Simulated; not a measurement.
{"material": "Sc₅Sn₃ on CdS(000-1)", "family": "metallic compounds on III–V and II–VI semiconductors", "design": {"semiconductor": "CdS", "face": "(000-1)", "contact": "Sc5Sn3"}, "name": "Sc₅Sn₃ on CdS(000-1)", "semiconductor": "CdS", "semiconductor_face": "(000-1)", "contact": "Sc5Sn3", "contact_structure": "relaxed from COD 8104090", "contact_space_group": "P6_3/mcm", "spin": "none, so any magnetic order is left out", "terminating_element": null, "segregated_element": null, "method": "Periodic cells of alternating semiconductor and contact, each with two interfaces and its own orientation of the contact, which takes the strain. The learned potential PET-MAD chose each cell's endings and arrangement. Our DFT code then relaxed all but the semiconductor's middle in r²SCAN (PAW, 480 eV). A barrier joins r²SCAN's Fermi level to the bulk's HSE06 band edges through the electrostatic potential in that middle, with spin–orbit coupling in the valence edge. It is the named face's, and the interface energy is the mean of that face's and the opposite one's. The interface energy is against the bulk semiconductor and the strained contact, whose strain energy is the learned potential's, at the chemical potentials given, which are in the middle of any range that is left free, and against the pure element for any added atoms. That with no reservoir has each cell at the potentials that favour it least, of those that the two crystals allow. A relaxation has settled once its forces are under 0.12 eV/Å and the next step promises under 0.03 eV, or once they are under 0.35 eV/Å and two steps have gained under 0.03 eV.", "check_against_measurements": {"summary": "This method failed its comparison with measurements on such contacts. Against 47 published barriers of cleanly laid contacts on III–V crystals, nearly all pure metals and two on an antimony-covered face, it was 0.30 eV off (root mean square), and 0.19 eV too low on average. The difference between two contacts on one crystal was 0.22 eV off, which is worse than the 0.17 eV of predicting none, though the difference between two semiconductors under one metal did beat that. These compounds, the ordered alloys and interface energies are unchecked. So these values are this method's, and aren't known to be a real contact's.", "properties": {}}, "notes": ["on this polar face the barrier is rough, as the potential's slope in the semiconductor's middle is followed in a straight line to the face", "every interface is clean and at 0 K; the search lets the outer 3 to 4 Å of each crystal mix, which for a reactive metal can take up most or all of the contact, as that may be only 11 Å thick", "the search is short and can miss the lowest arrangement, and the barriers have no image lowering or band bending", "the k-mesh is shifted to leave out the zone's centre, so states at a band's very edge aren't sampled; a negative barrier means that the Fermi level lies in the band, and its size is rough", "VASP supplied the band edges' small steps from the k-mesh to the true extrema, and the spin–orbit shift", "the search could add or remove outer atoms, so the element that meets the contact needn't be the one that usually ends this face", "the comparison with measurements above has no II–VI crystal; in a separate one, electron barriers on ZnS, ZnTe and CdTe were nearly 0.4 eV too low"], "caution": "Some of these results are doubtful; see the notes after them.", "electron_barrier_eV": -0.01, "hole_barrier_eV": 2.17, "hse06_band_gap_eV": 2.16, "interface_energy_J_per_m2": -1.08, "interface_energy_with_no_reservoir_J_per_m2": -0.44, "values_are": "means over the cells", "cells_without_a_result": 0, "barrier_standard_error_eV": 0.14, "barrier_standard_error_is": "from the 0.14 eV by which such a contact's cells usually scatter", "chemical_potentials_against_the_elements_eV": {"Cd": -0.81, "S": -0.81, "Sc": -0.66, "Sn": -1.1}, "cells": [{"contact_face": "(0001)", "contact_strains_percent": [-1.0, -1.0], "area_angstrom2": 60.2, "formula": "Cd28S34Sc30Sn18", "electron_barrier_eV": -0.01, "hole_barrier_eV": 2.17, "interface_energy_J_per_m2": -1.08, "rough_electron_barrier_at_the_opposite_face_eV": -0.37, "k_mesh": [4, 4, 1], "largest_force_eV_per_angstrom": 0.11, "relaxation_settled": true, "thickest_mixed_layer_angstrom": 3.4, "contact_atoms": 48, "contact_atoms_over_3.6_angstrom_from_the_semiconductors": 27, "structure_from_the_learned_potential": {"lattice_angstrom": [[8.341, 0.0, 0.0], [4.17, 7.223, 0.0], [0.588, -1.982, 44.117]], "species": ["Sn", "Sn", "Sn", "Sc", "Sc", "Sc", "Sn", "Sn", "Sc", "Sn", "S", "Sc", "Sc", "S", "S", "Sc", "S", "Sc", "S", "Cd", "Cd", "Cd", "S", "S", "Cd", "S", "S", "Cd", "Cd", "Cd", "Cd", "S", "S", "S", "S", "Cd", "Cd", "Cd", "Cd", "S", "S", "S", "S", "Cd", "Cd", "Cd", "Cd", "S", "S", "S", "S", "Cd", "Cd", "Cd", "Cd", "S", "S", "S", "S", "Cd", "Cd", "Cd", "Cd", "S", "S", "S", "S", "Cd", "Cd", "Cd", "Cd", "S", "S", "S", "Sc", "Sc", "S", "Sc", "Sc", "Sc", "Sn", "Sn", "Sn", "Sc", "Sc", "S", "Sn", "Sn", "Sn", "Sc", "Sc", "Sc", "Sc", "Sc", "Sn", "Sn", "Sc", "Sn", "Sc", "Sc", "Sc", "Sc", "Sn", "Sn", "Sn", "Sc", "Sc", "Sc", "Sc", "Sc"], "cartesian_positions_angstrom": [[9.701, 4.139, -16.187], [7.715, 0.181, -17.198], [5.76, 5.671, -15.996], [1.94, 1.347, -16.236], [11.02, 6.279, -14.644], [7.14, 2.871, -15.766], [4.716, 1.476, -15.16], [11.118, 3.327, -13.759], [7.625, 6.453, -13.66], [0.77, 0.484, -13.697], [7.153, 3.904, -13.329], [4.992, 4.876, -12.372], [6.364, 1.557, -12.506], [4.769, 2.73, -10.98], [9.854, 6.28, -12.363], [2.364, 1.679, -11.214], [8.224, 1.845, -10.836], [8.522, 4.408, -11.101], [6.744, 6.276, -11.051], [2.476, 3.981, -9.441], [8.449, 0.305, -8.644], [6.024, 3.44, -8.719], [2.277, 1.481, -8.12], [8.294, 4.516, -8.214], [8.148, 6.957, -8.471], [6.115, 1.025, -7.99], [4.247, 5.085, -8.026], [6.256, 1.204, -5.5], [8.341, 4.816, -5.5], [2.085, 1.204, -5.5], [4.17, 4.816, -5.5], [0.0, 0.0, -4.666], [10.426, 3.612, -4.666], [8.341, 7.223, -4.666], [6.256, 3.612, -4.666], [0.0, 0.0, -2.112], [10.426, 3.612, -2.112], [8.341, 7.223, -2.112], [6.256, 3.612, -2.112], [6.256, 1.204, -1.277], [8.341, 4.816, -1.277], [2.085, 1.204, -1.277], [4.17, 4.816, -1.277], [6.256, 1.204, 1.277], [8.341, 4.816, 1.277], [2.085, 1.204, 1.277], [4.17, 4.816, 1.277], [0.0, 0.0, 2.112], [10.426, 3.612, 2.112], [8.341, 7.223, 2.112], [6.256, 3.612, 2.112], [0.0, 0.0, 4.666], [10.426, 3.612, 4.666], [8.341, 7.223, 4.666], [6.256, 3.612, 4.666], [6.256, 1.204, 5.5], [8.341, 4.816, 5.5], [2.085, 1.204, 5.5], [4.17, 4.816, 5.5], [8.37, 4.768, 8.002], [1.978, 1.101, 8.004], [6.238, 1.207, 8.067], [4.243, 4.892, 8.059], [2.171, 3.568, 8.722], [8.305, 7.181, 8.868], [6.272, 3.616, 8.973], [12.425, 7.226, 9.095], [1.878, 2.896, 11.12], [7.267, 7.476, 11.139], [7.621, 4.007, 11.147], [0.337, 0.538, 11.704], [3.091, 3.664, 13.276], [7.123, 2.095, 13.257], [8.289, 6.629, 13.343], [8.912, 4.145, 13.898], [4.729, 1.794, 14.047], [4.761, 6.554, 14.036], [6.761, 6.588, 15.562], [3.734, 4.848, 15.588], [7.907, 1.092, 15.59], [6.414, 3.7, 15.903], [2.232, 2.248, 15.92], [9.738, 6.582, 15.95], [8.911, 4.158, 17.263], [4.734, 1.783, 17.291], [4.74, 6.581, 17.341], [8.079, 6.58, 18.861], [7.248, 2.241, 18.868], [3.072, 3.7, 18.88], [1.572, 1.096, 18.913], [5.758, 4.833, 18.89], [11.079, 6.586, 18.94], [8.928, 4.179, 20.422], [4.723, 1.765, 20.417], [2.223, 2.247, 22.015], [6.4, 3.726, 21.917], [6.717, 6.601, 21.969], [9.769, 6.595, 21.971], [3.759, 4.904, 21.926], [7.929, 1.068, 22.01], [8.837, 4.191, 23.56], [4.802, 1.786, 23.529], [7.99, 6.643, 25.084], [7.24, 2.288, 25.289], [3.047, 3.701, 24.815], [1.508, 1.1, 25.132], [5.804, 4.826, 24.724], [10.912, 6.742, 24.932], [9.09, 4.508, 26.852], [4.672, 1.738, 26.796]]}, "structure_relaxed_in_r2scan": {"lattice_angstrom": [[8.341, 0.0, 0.0], [4.17, 7.223, 0.0], [0.55, -1.912, 44.187]], "species": ["Sn", "Sn", "Sn", "Sc", "Sc", "Sc", "Sn", "Sn", "Sc", "Sn", "S", "Sc", "Sc", "S", "S", "Sc", "S", "Sc", "S", "Cd", "Cd", "Cd", "S", "S", "Cd", "S", "S", "Cd", "Cd", "Cd", "Cd", "S", "S", "S", "S", "Cd", "Cd", "Cd", "Cd", "S", "S", "S", "S", "Cd", "Cd", "Cd", "Cd", "S", "S", "S", "S", "Cd", "Cd", "Cd", "Cd", "S", "S", "S", "S", "Cd", "Cd", "Cd", "Cd", "S", "S", "S", "S", "Cd", "Cd", "Cd", "Cd", "S", "S", "S", "Sc", "Sc", "S", "Sc", "Sc", "Sc", "Sn", "Sn", "Sn", "Sc", "Sc", "S", "Sn", "Sn", "Sn", "Sc", "Sc", "Sc", "Sc", "Sc", "Sn", "Sn", "Sc", "Sn", "Sc", "Sc", "Sc", "Sc", "Sn", "Sn", "Sn", "Sc", "Sc", "Sc", "Sc", "Sc"], "cartesian_positions_angstrom": [[9.755, 4.096, -16.183], [7.59, 0.284, -17.151], [5.725, 5.669, -16.128], [1.984, 1.31, -16.321], [10.975, 6.253, -14.612], [7.161, 2.976, -15.768], [4.782, 1.44, -15.26], [11.23, 3.302, -13.813], [7.603, 6.423, -13.735], [0.769, 0.434, -13.766], [7.112, 3.935, -13.344], [4.964, 4.908, -12.322], [6.373, 1.6, -12.55], [4.771, 2.724, -10.964], [9.837, 6.336, -12.352], [2.389, 1.659, -11.381], [8.25, 1.851, -10.863], [8.566, 4.392, -11.253], [6.799, 6.301, -11.027], [2.422, 3.966, -9.391], [8.468, 0.336, -8.694], [6.043, 3.431, -8.726], [2.278, 1.476, -8.05], [8.288, 4.521, -8.129], [8.136, 6.954, -8.571], [6.117, 1.005, -7.992], [4.258, 5.099, -8.025], [6.256, 1.204, -5.5], [8.341, 4.816, -5.5], [2.085, 1.204, -5.5], [4.17, 4.816, -5.5], [0.0, 0.0, -4.666], [10.426, 3.612, -4.666], [8.341, 7.223, -4.666], [6.256, 3.612, -4.666], [0.0, 0.0, -2.112], [10.426, 3.612, -2.112], [8.341, 7.223, -2.112], [6.256, 3.612, -2.112], [6.256, 1.204, -1.277], [8.341, 4.816, -1.277], [2.085, 1.204, -1.277], [4.17, 4.816, -1.277], [6.256, 1.204, 1.277], [8.341, 4.816, 1.277], [2.085, 1.204, 1.277], [4.17, 4.816, 1.277], [0.0, 0.0, 2.112], [10.426, 3.612, 2.112], [8.341, 7.223, 2.112], [6.256, 3.612, 2.112], [0.0, 0.0, 4.666], [10.426, 3.612, 4.666], [8.341, 7.223, 4.666], [6.256, 3.612, 4.666], [6.256, 1.204, 5.5], [8.341, 4.816, 5.5], [2.085, 1.204, 5.5], [4.17, 4.816, 5.5], [8.372, 4.788, 8.024], [1.995, 1.124, 8.02], [6.252, 1.226, 8.086], [4.238, 4.901, 8.075], [2.173, 3.584, 8.701], [8.315, 7.203, 8.863], [6.279, 3.641, 8.971], [12.443, 7.238, 9.071], [1.86, 2.98, 11.159], [7.222, 7.468, 11.16], [7.6, 4.0, 11.165], [0.324, 0.596, 11.738], [3.17, 3.71, 13.253], [7.115, 2.123, 13.244], [8.228, 6.6, 13.339], [8.949, 4.108, 13.929], [4.702, 1.782, 14.053], [4.736, 6.578, 14.036], [6.734, 6.565, 15.586], [3.748, 4.853, 15.603], [7.91, 1.072, 15.617], [6.405, 3.692, 15.896], [2.228, 2.235, 15.93], [9.741, 6.564, 15.948], [8.897, 4.153, 17.292], [4.738, 1.765, 17.306], [4.738, 6.569, 17.337], [8.057, 6.571, 18.898], [7.249, 2.224, 18.916], [3.075, 3.703, 18.903], [1.575, 1.091, 18.907], [5.751, 4.83, 18.896], [11.073, 6.576, 18.915], [8.928, 4.161, 20.435], [4.704, 1.765, 20.432], [2.223, 2.233, 22.035], [6.391, 3.737, 21.912], [6.723, 6.586, 21.992], [9.77, 6.591, 21.919], [3.752, 4.871, 21.925], [7.919, 1.083, 21.959], [8.83, 4.164, 23.566], [4.831, 1.79, 23.556], [8.025, 6.624, 25.055], [7.236, 2.265, 25.308], [3.063, 3.709, 24.841], [1.522, 1.097, 25.144], [5.784, 4.84, 24.806], [11.039, 6.642, 24.682], [9.061, 4.49, 26.836], [4.64, 1.69, 26.806]]}}], "notes_on_the_results": {"notes": ["in cell 1 the two interfaces together are rich in the semiconductor's anions, as the search could choose among a face's endings and add atoms; a real contact with fewer to draw on could have another barrier", "at electron barriers under 0.18 eV the Fermi level is inside r²SCAN's own conduction band, whose electrons may hold the barrier up", "in its cell the two crystals have mixed, so the interface isn't abrupt: the barrier there is that of the mixed layer found, and not of the contact's own crystal and face, and the interface energy includes the heat of that reaction, as far as this thin cell and short search let it go", "the search could add or remove atoms at the chemical potentials given, as if from a reservoir, and the interface energy includes what that gained; had the two crystals been their only source, with pure elements left over, the same cells would give −0.44 J/m², or less if those elements reacted in turn", "the calculated gap is 0.2 to 0.4 eV narrower than the measured one"]}, "run_times": ["structure search with the learned potential PET-MAD (110 atoms): 429 s on 16 vCPUs (Intel Xeon).", "r²SCAN relaxation in our DFT code (110 atoms): 116 s on 16 vCPUs (Intel Xeon).", "r²SCAN single point in our DFT code (110 atoms): 401 s on 16 vCPUs (AMD EPYC)."]}